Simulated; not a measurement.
{"formula": "Cu2O(SO4)", "space_group": "Pnnm", "property": "electric field gradients and quadrupole couplings", "method": {"name": "r²SCAN+U (U = 3 eV on Cu)", "program": "dft", "known_error": "In our tests on 74 crystals, none a known magnet or with a U, 83 quadrupole couplings lay typically 10% from the measured ones, but small ones can be far off, and in four salts with nearly degenerate d orbitals Fe's Mössbauer splittings were mostly 1.6 to 3 times too large."}, "notes": ["The gradients are for atoms at rest. Vzz is the tensor's principal value of largest size. A coupling is the size of eQVzz/h, for the isotope's tabulated quadrupole moment Q (Stone, IAEA, INDC(NDS)-0833, 2021). A site's number counts its element's sites in the structure's order.", "The gradients are those of the magnetic state, whose order, uneven filling of the orbitals or slight distortion can give a site a gradient or an asymmetry that the structure's symmetry forbids. Where it makes a site's atoms differ, the largest is given. An NQR line leaves out the hyperfine field of that order, which would split it.", "The remaining notes are on the crystal's structure and ground state.", "In our tests on ten oxides and oxychlorides of divalent Cu, the gap in r²SCAN with a U missed measured ones by 0.4 eV on average, and was from 1.0 too narrow to 0.4 too wide.", "r²SCAN+U can choose the wrong magnetic order, or give one to a crystal that really has none."], "caution": "Some of these results are doubtful; see the notes after them.", "structure": {"cell": {"a": 8.074, "b": 8.635, "c": 5.907}, "sites": [["Cu", "4e", 0, 0, 0.2333], ["Cu", "4g", 0.3434, 0.1226, 0], ["S", "4g", 0.2823, 0.7452, 0], ["O", "4g", 0.1226, 0.0893, 0], ["O", "4g", 0.3762, 0.5938, 0], ["O", "4g", 0.4088, 0.8734, 0], ["O", "8h", 0.1806, 0.7551, 0.2042]], "relaxed_in": "r²SCAN+U (U = 3 eV on Cu)", "starting_structure": "a calculated one from the Alexandria database"}, "values": {"sites": {"Cu1": {"Vzz_1e21_V_per_m2": -13.4, "asymmetry": 0.01, "Vzz_axis": "at 89° to its shortest bond (to O)", "isotope": "63Cu", "quadrupole_coupling_size_MHz": 71.5, "highest_NQR_line_MHz": 35.8}, "Cu2": {"Vzz_1e21_V_per_m2": 15.9, "asymmetry": 0.01, "Vzz_axis": "towards a neighbouring O", "isotope": "63Cu", "quadrupole_coupling_size_MHz": 84.8, "highest_NQR_line_MHz": 42.4}, "S": {"Vzz_1e21_V_per_m2": 2.7, "asymmetry": 0.88, "isotope": "33S", "quadrupole_coupling_size_MHz": 4.53, "highest_NQR_line_MHz": 2.54}, "O1": {"Vzz_1e21_V_per_m2": -10.6, "asymmetry": 0.83, "isotope": "17O", "quadrupole_coupling_size_MHz": 6.56, "highest_NQR_line_MHz": 1.78}, "O2": {"Vzz_1e21_V_per_m2": 14.0, "asymmetry": 0.42, "isotope": "17O", "quadrupole_coupling_size_MHz": 8.65, "highest_NQR_line_MHz": 2.51}, "O3": {"Vzz_1e21_V_per_m2": 14.7, "asymmetry": 0.49, "isotope": "17O", "quadrupole_coupling_size_MHz": 9.07, "highest_NQR_line_MHz": 2.61}, "O4": {"Vzz_1e21_V_per_m2": 14.2, "asymmetry": 0.31, "isotope": "17O", "quadrupole_coupling_size_MHz": 8.81, "highest_NQR_line_MHz": 2.59}}}, "ground_state": {"method": "r²SCAN+U", "program": "dft", "energy_above_hull_meV_per_atom": 64, "magnetic_order": "antiferromagnetic"}, "notes_on_the_results": {"notes": ["By Löwdin's projections, Cu1's d orbitals hold 9.29 electrons, and dxy + dx²−y² − (dxz + dyz)/2 − dz² is −0.62, with z along the axis of Vzz; Cu2's d orbitals hold 9.30 electrons, and dxy + dx²−y² − (dxz + dyz)/2 − dz² is +0.65, with z along the axis of Vzz. These counts move charge from anions to cations, so they compare only between sites with like neighbours, and to about 0.03 electron. A positive imbalance makes Vzz more positive, but uneven p orbitals, which aren't counted, often outweigh it.", "Where the asymmetry is near 1, Vzz's sign and axis say little.", "The remaining notes are on the crystal's structure and ground state.", "Another structure of this formula, a measured one (COD 9009694) in space group C2/m, lies 53 meV per atom below the crystal.", "The electrons with a U may settle in several states, and this is the lowest that a search found in this cell."]}, "run_times": {"this_property": ["r²SCAN+U single point with electric field gradients (64 atoms, 64 k-points, spin-polarised): 4.2 min on 16 vCPUs (AMD EPYC).", "r²SCAN+U single point (64 atoms, 64 k-points, spin-polarised): 4.1 min on 16 vCPUs (AMD EPYC).", "Together these used 2.2 vCPU-hours."]}}